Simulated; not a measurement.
{"formula": "KNO3", "space_group": "Pnma", "property": "Seebeck coefficient against doping and temperature", "of": {"carriers": "electrons"}, "method": {"name": "Boltzmann equation at a constant relaxation time, on HSE06's bands with spin–orbit coupling, as our own script fitted them to its levels and r²SCAN's", "program": "The DFT code and BoltzTraP2 26.3.1", "known_error": "In our only tests with gaps over 1 eV in r²SCAN, on three oxides and TiCoSb, whose gaps reach 2.2 eV, it fell short of all 14 measured coefficients, typically by a third."}, "notes": ["BoltzTraP2 interpolated the bands from 76 k-points that symmetry leaves distinct, and misses further points near the edges by about 1 meV.", "Each mass is that of one parabolic band with as many electrons and the same conductivity or Seebeck coefficient.", "The values without an axis are for grains of all orientations side by side.", "While one sign of carrier conducts, the coefficient depends on how the relaxation time changes with energy, and not on its length. The second set of values has scattering in proportion to the density of states, which in doped crystals missed measurements by more, nearly always falling short, and sometimes had the wrong sign.", "Doping only moves the Fermi level in the static crystal's bands, which is crude at 10²¹ per cm³. Phonon drag and polarons are left out, and whether the crystal can be so doped or so heated isn't calculated.", "The remaining notes are on the crystal's structure and ground state.", "The gap in r²SCAN is typically 20 to 30% too narrow, by our tests."], "caution": "Some of these results are doubtful; see the notes after them.", "values": {"net_doping_per_cm3": [1e+18, 1e+19, 1e+20, 1e+21], "seebeck_coefficient_microvolt_per_K": {"300 K": [-748, -550, -352, -158], "600 K": [-800, -601, -403, -203], "900 K": [-820, -621, -423, -222]}, "seebeck_coefficient_with_scattering_by_density_of_states_microvolt_per_K": {"300 K": [-720, -522, -325, -141], "600 K": [-788, -590, -392, -196], "900 K": [-814, -616, -417, -218]}, "seebeck_coefficient_by_axis_microvolt_per_K": {"a": {"300 K": [-714, -515, -317, -116], "600 K": [-756, -557, -358, -156], "900 K": [-782, -584, -385, -184]}, "b": {"300 K": [-752, -553, -355, -162], "600 K": [-806, -608, -409, -210], "900 K": [-825, -627, -428, -227]}, "c": {"300 K": [-768, -570, -372, -172], "600 K": [-798, -600, -401, -197], "900 K": [-812, -614, -415, -212]}}, "conductivity_over_relaxation_time_1e18_per_ohm_m_s": {"300 K": [0.0053, 0.053, 0.52, 5.0], "600 K": [0.0043, 0.043, 0.43, 4.1], "900 K": [0.0035, 0.035, 0.35, 3.3]}, "conductivity_over_relaxation_time_by_axis_1e18_per_ohm_m_s": {"a": {"300 K": [0.0023, 0.023, 0.22, 1.8], "600 K": [0.0014, 0.014, 0.13, 1.1], "900 K": [0.0009, 0.009, 0.089, 0.78]}, "b": {"300 K": [0.011, 0.11, 1.1, 11], "600 K": [0.0099, 0.099, 0.98, 9.5], "900 K": [0.0082, 0.082, 0.82, 7.8]}, "c": {"300 K": [0.002, 0.02, 0.21, 2.1], "600 K": [0.0018, 0.018, 0.18, 1.7], "900 K": [0.0014, 0.014, 0.14, 1.4]}}, "fermi_level_above_the_conduction_band_bottom_eV": {"300 K": [-0.17, -0.11, -0.05, 0.02], "600 K": [-0.38, -0.26, -0.14, -0.01], "900 K": [-0.62, -0.44, -0.26, -0.07]}, "conductivity_mass_in_electron_masses": {"300 K": [5.4, 5.4, 5.4, 5.7], "600 K": [6.5, 6.5, 6.5, 6.8], "900 K": [8.0, 8.0, 8.1, 8.5]}, "seebeck_mass_in_electron_masses": {"300 K": [7.2, 7.2, 7.1, 6.6], "600 K": [5.4, 5.4, 5.3, 4.9], "900 K": [4.2, 4.2, 4.1, 3.9]}, "highest_power_factor_over_relaxation_time_1e10_W_per_m_K2_s": {"300 K": 13, "600 K": 17, "900 K": 16}, "doping_at_that_power_factor_per_cm3": {"300 K": 8e+20, "600 K": 1e+21, "900 K": 1e+21}, "seebeck_coefficient_at_that_power_factor_microvolt_per_K": {"300 K": -174, "600 K": -203, "900 K": -222}, "gap_of_these_bands_eV": 5.4}, "structure": {"cell": {"a": 7.114, "b": 5.753, "c": 7.058}, "sites": [["K", "4c", 0.1419, 0.25, 0.0962], ["N", "4c", 0.135, 0.25, 0.6387], ["O", "4c", 0.2469, 0.25, 0.5021], ["O", "8d", 0.0798, 0.0615, 0.7085]], "relaxed_in": "r²SCAN", "starting_structure": "a calculated one from the Materials Project"}, "ground_state": {"method": "r²SCAN", "program": "dft", "energy_above_hull_meV_per_atom": 15, "magnetic_order": "none"}, "notes_on_the_results": {"notes": ["The electrons are so heavy that they may hop rather than move in bands, which the calculation assumes.", "The bands are r²SCAN's, corrected by a fit to HSE06's own levels at 38 k-points. Near the edges the fit misses a point that is left out of it by about 2 meV, on average.", "The bands have a gap of 5.40 eV, against a gap of 3.90 eV in r²SCAN with spin–orbit coupling.", "Within 0.3 eV of their bottom, the conduction bands have minima at Γ (one valley) and at the zone-boundary point k = (0, 0, 0.5) (one valley, 0.02 eV higher). Here k is in the reciprocal axes of the conventional cell. Valleys with a barrier of under 15 meV between them count as one.", "The highest power factor is sought among the dopings of 10¹⁷ to 10²¹ per cm³ that give the coefficient the carriers' own sign, and leave the Fermi level within 0.5 eV of the gap. At 600 and 900 K it is still rising at one of those limits.", "The remaining notes are on the crystal's structure and ground state.", "The crystal's relaxation moved far from the starting structure.", "The crystal lies 15 meV per atom above another structure of this formula, a measured one (COD 9012754) in space group Pnma too but with its atoms arranged differently."]}, "run_times": {"this_property": ["r²SCAN+SOC single point with band energies, 4 runs (20 atoms, 36 k-points): from 8 s (bands at 8 k-points) to 22 s (bands at 52 k-points) on 16 vCPUs, summing to 55 s.", "Gaussian-process model of a hybrid's correction to the bands, 3 runs: 1 to 2 s each on 4 vCPUs (AMD EPYC), summing to 5 s.", "HSE06+SOC single point with band energies, 3 runs (20 atoms, 3×3×3 k-mesh, light settings): from 36 s (bands at 9 k-points) to 39 s (bands at 12 k-points) on 32 vCPUs (AMD EPYC), summing to 1.9 min.", "BoltzTraP2, band interpolation and Boltzmann transport (20 atoms, 10 bands, 76 irreducible k-points): 4 s on 4 vCPUs (AMD EPYC).", "BoltzTraP2, band interpolation and search for valleys (20 atoms, 10 bands, 76 irreducible k-points): 3 s on 4 vCPUs (AMD EPYC).", "Together these used 75 vCPU-minutes."]}}